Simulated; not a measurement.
{"series": "W on Si's site in different crystals, at a charge of +2, as a scatterer of heat", "what_changes": "the host, in order of its own conductivity", "about": "These values are gathered from the members' own records, and the series may have further members that aren't given here. A pair of members is compared in the methods that have both. The methods disagree on it if two put it in opposite orders, each by more than any stated margin, and it's otherwise too close to tell if one is within that margin. Signs are counted likewise. A percentage is null where the mean size is within the margin. Agreement between methods doesn't show that they're right.", "quantities": [{"quantity": "the thermal resistivity that 1e20 defects per cm³ add at 300 K, in m K/kW", "methods_and_checks": ["Each value is from VASP's force constants in that method, our T-matrix for one defect, and phono3py's Boltzmann equation, with our own sum over the three lowest branches. HSE06 and PBEsol take part of their force constants from r²SCAN, so the three aren't independent. Scattering by free carriers is left out, and for dopants that give them the measured added resistivity is typically four times r²SCAN's. For other impurities r²SCAN's is typically off by a factor of 1.6, either way. Both missed our pass mark of 1.5. Defects nearly always lower the conductivity, so the tally of signs says little here."], "members": [{"member": "4H-SiC", "note": "It's at 2a (0, 0, 0).", "r²SCAN": 6.25, "HSE06": 6.1, "PBEsol": 6.63}, {"member": "3C-SiC", "r²SCAN": 5.25, "HSE06": 5.16, "PBEsol": 5.62}], "agreement": {"all methods": {"on_each_member's_sign": {"agree": 2, "disagree": 0}, "on_each_pair's_order": {"agree": 1, "disagree": 0}}, "HSE06 against r²SCAN": {"on_each_member's_sign": {"agree": 2, "disagree": 0}, "on_each_pair's_order": {"agree": 1, "disagree": 0}, "mean_difference": -0.12, "mean_absolute_difference_as_percent_of_the_mean_size": 2.1, "mean_absolute_difference_in_changes_between_members_as_percent_of_their_mean_size": 6.0}, "PBEsol against r²SCAN": {"on_each_member's_sign": {"agree": 2, "disagree": 0}, "on_each_pair's_order": {"agree": 1, "disagree": 0}, "mean_difference": 0.375, "mean_absolute_difference_as_percent_of_the_mean_size": 6.5, "mean_absolute_difference_in_changes_between_members_as_percent_of_their_mean_size": 1.0}}}, {"quantity": "the fall in the conductivity, as a mean over directions, at 300 K with 1e20 defects per cm³, in per cent", "methods_and_checks": ["Each value is from VASP's force constants in that method, our T-matrix for one defect, and phono3py's Boltzmann equation, with our own sum over the three lowest branches. HSE06 and PBEsol take part of their force constants from r²SCAN, so the three aren't independent. Scattering by free carriers is left out, and for dopants that give them the measured added resistivity is typically four times r²SCAN's. For other impurities r²SCAN's is typically off by a factor of 1.6, either way. Both missed our pass mark of 1.5. Defects nearly always lower the conductivity, so the tally of signs says little here."], "members": [{"member": "4H-SiC", "note": "It's at 2a (0, 0, 0).", "r²SCAN": 72.0, "HSE06": 73.5, "PBEsol": 73.3}, {"member": "3C-SiC", "r²SCAN": 71.5, "HSE06": 72.7, "PBEsol": 72.2}], "agreement": {"margin": 1.0, "all methods": {"on_each_member's_sign": {"agree": 2, "disagree": 0}, "on_each_pair's_order": {"agree": 0, "disagree": 0, "too_close_to_tell": 1}}, "HSE06 against r²SCAN": {"on_each_member's_sign": {"agree": 2, "disagree": 0}, "on_each_pair's_order": {"agree": 0, "disagree": 0, "too_close_to_tell": 1}, "mean_difference": 1.35, "mean_absolute_difference_as_percent_of_the_mean_size": 1.9, "mean_absolute_difference_in_changes_between_members_as_percent_of_their_mean_size": null}, "PBEsol against r²SCAN": {"on_each_member's_sign": {"agree": 2, "disagree": 0}, "on_each_pair's_order": {"agree": 0, "disagree": 0, "too_close_to_tell": 1}, "mean_difference": 1.0, "mean_absolute_difference_as_percent_of_the_mean_size": 1.4, "mean_absolute_difference_in_changes_between_members_as_percent_of_their_mean_size": null}}}, {"quantity": "the guest's mean stiffness against being moved alone, as a change in per cent from that of the atom that it replaces", "methods_and_checks": ["Each value is from VASP's force constants in that method, our T-matrix for one defect, and phono3py's Boltzmann equation, with our own sum over the three lowest branches. HSE06 and PBEsol take part of their force constants from r²SCAN, so the three aren't independent. Scattering by free carriers is left out, and for dopants that give them the measured added resistivity is typically four times r²SCAN's. For other impurities r²SCAN's is typically off by a factor of 1.6, either way. Both missed our pass mark of 1.5."], "members": [{"member": "4H-SiC", "note": "It's at 2a (0, 0, 0).", "r²SCAN": 47.0, "HSE06": 48.0, "PBEsol": 48.0}, {"member": "3C-SiC", "r²SCAN": 50.0, "HSE06": 51.0, "PBEsol": 51.0}], "agreement": {"margin": 2.0, "all methods": {"on_each_member's_sign": {"agree": 2, "disagree": 0}, "on_each_pair's_order": {"agree": 1, "disagree": 0}}, "HSE06 against r²SCAN": {"on_each_member's_sign": {"agree": 2, "disagree": 0}, "on_each_pair's_order": {"agree": 1, "disagree": 0}, "mean_difference": 1.0, "mean_absolute_difference_as_percent_of_the_mean_size": 2.1, "mean_absolute_difference_in_changes_between_members_as_percent_of_their_mean_size": 0.0}, "PBEsol against r²SCAN": {"on_each_member's_sign": {"agree": 2, "disagree": 0}, "on_each_pair's_order": {"agree": 1, "disagree": 0}, "mean_difference": 1.0, "mean_absolute_difference_as_percent_of_the_mean_size": 2.1, "mean_absolute_difference_in_changes_between_members_as_percent_of_their_mean_size": 0.0}}}]}